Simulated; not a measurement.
{"material": "amorphous Sb₂₈Ge₁₃Ga₆Te₅₃", "family": "selector and phase-change alloys", "design": {"base": "Te", "second": "Sb", "second_percent": 28, "third": "Ge", "third_percent": 13, "fourth": "Ga", "fourth_percent": 6}, "nominal_atomic_percent": {"Ga": 6.0, "Ge": 13.0, "Sb": 28.0, "Te": 53.0}, "method": "One cell of this glass, which learned potentials quenched from the melt and DFT then relaxed. One cell's values scatter about the glass's. The melts were cooled under a load, which was chosen to bring six trial glasses near their measured densities. So fast a quench leaves more disorder than a real glass has, and the composition may really crystallise or unmix. The cells were relaxed in r²SCAN+rVV10 at one k-point, without spin, first by VASP and then more tightly by our DFT code, which moved this cell's atoms by up to 0.08 Å. The density, the neighbours, the spectrum and HSE06's levels are our DFT code's, of the cells as it left them. The moduli, the formation energy and any dielectric constant are VASP's, of the cells as VASP had left them. A cell counts as relaxed if no force is over 0.15 eV/Å. A learned potential proposes how the ions follow a strain or a field, and directions in which it slides are pinned. That can leave one cell's modulus a fifth too high. The moduli are Voigt's averages, an upper bound. Neighbours are counted within 0.4 Å of the sum of their covalent radii but not across four-membered rings, and their means are over the atoms. The mean bond length averages each kind of bond's median. The formation energy is from the elements' crystals and molecules, whose runs had their own cutoff and k-meshes, with no correction. The electrons' responses are plain r²SCAN's. The spectrum is our DFT code's, of independent electrons on a 2×2×2 mesh, with the empty bands raised by HSE06's shift. Tauc's line is fitted where α is 100,000 to 400,000 per cm. The index is at 1550 nm, from that spectrum alone. The index leaves out the defects' absorption, below the Tauc gap or under 0.25 eV in r²SCAN. A nearly gapless cell's index can be a fifth from the others'. In plain r²SCAN this cell's gap is 0.27 eV at Γ, but 0.11 eV on the spectrum's mesh, so a gap at Γ overstates its band gap.", "check_against_measurements": {"summary": "Against measurements on chalcogenide films and glasses, this method's mean error, and its root-mean-square error in a change, were: density 3% low and 4% (32 cases, and 1 with no value); Young's modulus 14% low and 20% (32 cases); index 7% high and 11% (18 cases); dielectric constant κ 4% high and 24% (8 cases, and 2 with no value); Tauc gap 22% low and 29% (27 cases). Over amorphous materials of all sorts, they were 1% high and 2% for 50 bond lengths, and 1% high and 13% for 53 coordination numbers. Between like materials the Tauc gap did no better than predicting no change. There were too few cases to judge dielectric constant κ. No formation energy or thermal conductivity was compared. The check didn't have our DFT code's relaxation, spectra and levels, so the errors with those are untested.", "properties": {"density": {"bar": "met", "least_change_taken_as_resolved": "10%"}, "Young's modulus": {"bar": "missed, with an error in a change of 20%, against a bar of 13% and 44% for predicting no change", "least_change_taken_as_resolved": "22%"}, "refractive index": {"bar": "missed, with an error in a change of 11%, against a bar of 3.5% and 22% for predicting no change", "least_change_taken_as_resolved": "13%"}, "mean bond length": {"bar": "missed, with an error in a change of 2.7% among films, against a bar of 2% and 22% for predicting no change", "least_change_taken_as_resolved": "4%"}, "mean coordination number": {"bar": "missed, with an error in a change of 13% (15% among films), against a bar of 10% and 69% for predicting no change", "least_change_taken_as_resolved": "17%"}}, "failed": {"Tauc gap, between like materials": "an error in a change of 29%, against a bar of 9% and 24% for predicting no change"}}, "atoms_in_the_cell": {"Ga": 6, "Ge": 13, "Sb": 28, "Te": 53}, "density_g_per_cm3": 5.723, "youngs_modulus_gpa": null, "mean_coordination": 2.82, "mean_bond_length_angstrom": 2.791, "formation_energy_ev_per_atom": -0.011, "refractive_index": 4.575, "tauc_gap_ev": 0.639, "bulk_modulus_gpa": null, "shear_modulus_gpa": null, "hse06_gap_between_levels_at_gamma_ev": 0.425, "failures": ["It gave no response to a field. As VASP had left it, its gap in r²SCAN is under 0.25 eV, which is too narrow for a finite field."], "structure_from_the_learned_potential": {"cubic_cell_side_angstrom": 14.839, "positions_angstrom": {"Ga": [[1.5, 11.519, 10.36], [2.895, 0.691, 0.99], [13.441, 2.371, 9.604], [6.368, 5.892, 10.385], [5.921, 2.083, 13.34], [3.503, 11.502, 7.467]], "Ge": [[0.593, 11.846, 5.099], [5.547, 2.093, 9.616], [7.627, 3.736, 1.196], [4.069, 2.617, 14.826], [9.12, 11.491, 4.701], [0.063, 7.685, 3.392], [8.366, 5.018, 14.017], [13.207, 8.939, 11.973], [14.215, 5.225, 12.58], [2.454, 0.701, 12.051], [8.431, 13.018, 8.34], [14.268, 4.217, 6.5], [9.724, 9.794, 11.917]], "Sb": [[6.61, 10.225, 9.726], [9.693, 1.926, 7.619], [5.434, 12.629, 14.771], [10.679, 3.745, 13.424], [11.422, 5.844, 9.38], [8.388, 7.274, 6.886], [13.379, 11.286, 6.84], [2.142, 1.476, 7.58], [12.33, 13.06, 13.74], [10.261, 7.58, 1.082], [2.131, 8.475, 13.769], [5.57, 10.313, 3.354], [10.234, 12.066, 10.351], [4.145, 8.739, 10.248], [8.318, 10.206, 2.463], [12.744, 13.011, 9.246], [1.994, 11.711, 1.384], [7.216, 0.134, 3.19], [11.709, 12.339, 4.611], [12.272, 8.56, 6.187], [0.651, 4.255, 1.456], [11.483, 4.926, 1.103], [3.5, 7.889, 5.658], [5.383, 2.101, 4.61], [11.832, 1.483, 1.581], [13.841, 1.274, 3.709], [2.573, 5.494, 8.585], [9.231, 4.073, 3.385]], "Te": [[13.356, 4.074, 3.926], [14.275, 0.847, 11.624], [2.256, 6.248, 2.628], [10.722, 14.127, 7.21], [1.887, 9.722, 3.987], [12.266, 9.738, 3.514], [8.548, 7.276, 9.783], [13.817, 6.402, 0.325], [1.74, 14.109, 9.854], [9.434, 10.009, 6.884], [11.603, 6.18, 12.31], [14.203, 4.899, 9.501], [4.973, 7.006, 12.25], [5.132, 3.914, 2.02], [13.856, 1.381, 7.255], [4.925, 12.495, 9.408], [9.985, 1.288, 3.964], [11.13, 10.527, 14.12], [7.373, 11.118, 12.27], [8.065, 7.571, 14.089], [0.115, 9.924, 0.228], [0.725, 7.515, 11.515], [3.277, 10.673, 12.147], [5.348, 5.44, 8.025], [8.036, 0.647, 9.524], [7.978, 1.417, 0.053], [5.41, 7.494, 3.59], [4.821, 9.957, 0.597], [11.196, 13.631, 1.414], [10.373, 14.252, 12.089], [1.514, 13.939, 14.277], [7.174, 13.167, 5.405], [5.02, 0.769, 7.309], [7.29, 3.977, 5.458], [4.454, 13.832, 2.355], [14.017, 11.493, 11.476], [2.318, 4.268, 13.871], [2.185, 4.081, 6.12], [7.283, 3.836, 11.818], [8.622, 7.136, 3.32], [12.222, 8.669, 9.415], [8.064, 12.653, 0.901], [1.747, 1.819, 3.104], [14.769, 7.147, 6.092], [13.482, 2.344, 13.866], [2.568, 2.994, 10.031], [5.274, 0.185, 11.694], [5.312, 9.805, 6.589], [1.411, 10.059, 8.232], [2.612, 13.321, 5.819], [10.75, 5.817, 6.321], [14.633, 12.928, 2.838], [10.887, 2.781, 10.038]]}}, "structure_relaxed_by_dft": {"cubic_cell_side_angstrom": 14.958, "positions_angstrom": {"Ga": [[1.488, 11.612, 10.44], [2.883, 0.688, 0.999], [13.51, 2.423, 9.68], [6.472, 5.956, 10.544], [5.901, 2.127, 13.445], [3.622, 11.57, 7.572]], "Ge": [[0.591, 12.01, 5.253], [5.683, 2.011, 9.724], [7.606, 3.826, 1.199], [4.024, 2.645, 14.946], [9.153, 11.585, 4.748], [14.884, 7.729, 3.485], [8.349, 5.08, 14.137], [13.374, 8.954, 11.986], [14.272, 5.134, 12.673], [2.475, 0.654, 12.174], [8.497, 13.087, 8.394], [14.542, 4.096, 6.579], [9.901, 9.916, 11.926]], "Sb": [[6.7, 10.293, 9.817], [9.687, 1.938, 7.853], [5.525, 12.739, 14.827], [10.72, 3.885, 13.674], [11.414, 5.907, 9.449], [8.362, 7.372, 6.829], [13.516, 11.341, 7.0], [2.328, 1.319, 7.631], [12.573, 13.06, 13.873], [10.325, 7.693, 1.214], [2.184, 8.652, 13.819], [5.589, 10.434, 3.39], [10.342, 12.226, 10.423], [4.252, 8.83, 10.363], [8.355, 10.339, 2.464], [12.779, 13.245, 9.151], [1.963, 11.839, 1.471], [7.318, 0.124, 3.105], [11.787, 12.323, 4.698], [12.282, 8.583, 6.245], [0.623, 4.329, 1.418], [11.649, 5.075, 1.208], [3.413, 8.001, 5.655], [5.428, 2.143, 4.478], [11.89, 1.448, 1.623], [13.911, 1.319, 3.775], [2.731, 5.397, 8.771], [9.24, 4.2, 3.366]], "Te": [[13.479, 4.12, 4.068], [14.4, 0.993, 11.741], [2.129, 6.315, 2.717], [10.748, 14.314, 7.215], [1.724, 9.812, 4.08], [12.281, 9.762, 3.546], [8.621, 7.341, 9.797], [13.947, 6.441, 0.145], [1.688, 14.22, 9.958], [9.423, 10.039, 6.912], [11.671, 6.22, 12.376], [14.273, 4.919, 9.277], [5.124, 7.138, 12.406], [5.12, 3.945, 2.067], [13.93, 1.444, 7.295], [5.092, 12.61, 9.448], [10.085, 1.373, 3.921], [11.287, 10.564, 14.167], [7.526, 11.23, 12.335], [8.238, 7.648, 14.183], [0.153, 10.081, 0.207], [0.778, 7.511, 11.65], [3.33, 10.818, 12.194], [5.472, 5.355, 8.207], [8.091, 0.52, 9.724], [7.946, 1.497, 0.064], [5.279, 7.629, 3.558], [4.852, 10.11, 0.627], [11.34, 13.705, 1.408], [10.593, 14.285, 12.282], [1.59, 13.99, 14.399], [7.267, 13.336, 5.43], [5.13, 0.757, 7.393], [7.33, 3.953, 5.42], [4.564, 14.011, 2.287], [14.064, 11.542, 11.412], [2.429, 4.501, 14.089], [2.343, 4.084, 6.28], [7.338, 3.844, 11.932], [8.505, 7.16, 3.308], [12.403, 8.664, 9.431], [8.152, 12.736, 0.849], [1.672, 1.835, 3.084], [14.767, 7.118, 6.135], [13.662, 2.454, 13.988], [2.604, 2.869, 10.092], [5.255, 0.184, 11.832], [5.328, 9.804, 6.618], [1.547, 10.128, 8.344], [2.753, 13.353, 5.844], [10.827, 6.01, 6.293], [14.687, 12.987, 2.96], [10.958, 2.746, 10.217]]}}, "structure_as_vasp_had_left_it": {"cubic_cell_side_angstrom": 14.966, "positions_angstrom": {"Ga": [[1.48, 11.612, 10.453], [2.886, 0.687, 0.989], [13.539, 2.44, 9.669], [6.485, 5.957, 10.557], [5.9, 2.128, 13.451], [3.626, 11.569, 7.58]], "Ge": [[0.59, 12.019, 5.272], [5.645, 2.035, 9.713], [7.607, 3.834, 1.197], [4.019, 2.653, 14.945], [9.166, 11.585, 4.744], [14.879, 7.725, 3.501], [8.359, 5.084, 14.144], [13.384, 8.978, 12.015], [14.292, 5.16, 12.679], [2.483, 0.646, 12.176], [8.474, 13.129, 8.396], [14.557, 4.158, 6.558], [9.89, 9.925, 11.892]], "Sb": [[6.7, 10.292, 9.823], [9.692, 1.974, 7.852], [5.53, 12.73, 14.809], [10.735, 3.901, 13.666], [11.439, 5.917, 9.478], [8.364, 7.358, 6.835], [13.523, 11.362, 7.025], [2.303, 1.297, 7.592], [12.605, 13.025, 13.891], [10.323, 7.698, 1.213], [2.189, 8.656, 13.857], [5.592, 10.44, 3.414], [10.342, 12.256, 10.411], [4.242, 8.831, 10.372], [8.358, 10.329, 2.46], [12.758, 13.321, 9.125], [1.973, 11.84, 1.496], [7.318, 0.117, 3.079], [11.804, 12.329, 4.692], [12.275, 8.604, 6.264], [0.622, 4.326, 1.426], [11.646, 5.062, 1.218], [3.402, 7.99, 5.661], [5.424, 2.142, 4.471], [11.937, 1.432, 1.6], [13.936, 1.314, 3.785], [2.75, 5.385, 8.783], [9.251, 4.197, 3.363]], "Te": [[13.483, 4.128, 4.032], [14.403, 0.976, 11.739], [2.132, 6.323, 2.723], [10.735, 14.345, 7.192], [1.717, 9.818, 4.088], [12.298, 9.759, 3.547], [8.626, 7.351, 9.81], [13.95, 6.443, 0.179], [1.673, 14.22, 9.956], [9.425, 10.04, 6.917], [11.684, 6.261, 12.403], [14.296, 4.942, 9.323], [5.119, 7.131, 12.415], [5.116, 3.961, 2.061], [13.954, 1.447, 7.287], [5.1, 12.623, 9.446], [10.09, 1.379, 3.89], [11.291, 10.531, 14.146], [7.518, 11.246, 12.345], [8.217, 7.653, 14.199], [0.146, 10.082, 0.235], [0.787, 7.512, 11.678], [3.325, 10.822, 12.212], [5.5, 5.302, 8.226], [8.088, 0.561, 9.733], [7.949, 1.496, 0.073], [5.285, 7.628, 3.568], [4.842, 10.11, 0.646], [11.344, 13.694, 1.414], [10.623, 14.281, 12.311], [1.604, 13.977, 14.406], [7.277, 13.337, 5.424], [5.133, 0.757, 7.381], [7.345, 3.937, 5.426], [4.573, 14.012, 2.272], [14.058, 11.559, 11.407], [2.427, 4.514, 14.086], [2.366, 4.086, 6.277], [7.35, 3.839, 11.94], [8.514, 7.176, 3.332], [12.402, 8.688, 9.452], [8.163, 12.739, 0.838], [1.69, 1.833, 3.091], [14.78, 7.132, 6.162], [13.676, 2.439, 13.993], [2.564, 2.84, 10.076], [5.257, 0.181, 11.836], [5.329, 9.794, 6.629], [1.552, 10.124, 8.357], [2.766, 13.352, 5.84], [10.847, 6.011, 6.318], [14.684, 12.998, 2.981], [10.982, 2.75, 10.22]]}}, "notes_on_the_results": {"why_null": "Values of youngs_modulus_gpa, bulk_modulus_gpa and shear_modulus_gpa that aren't known to be sound are left out."}, "run_times": ["melt and quench on a learned NEP in LAMMPS, and an anneal on PET-MAD-S 1.6, 6 runs (100 atoms): 979 to 1,253 s each on 4 vCPUs (AMD EPYC).", "r²SCAN+rVV10 relaxation in our DFT code, 6 runs (100 atoms): 136 to 296 s each on 8 vCPUs (AMD EPYC, Intel Xeon).", "r²SCAN optical spectrum and HSE06 levels in our DFT code, 6 runs (100 atoms): 119 to 188 s each on 16 vCPUs (AMD EPYC)."]}